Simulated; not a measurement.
{"formula": "ZrMnSb2", "space_group": "P-3m1", "property": "electric field gradients and quadrupole couplings", "method": {"name": "r²SCAN", "program": "dft", "known_error": "In our tests on 74 crystals, none a known magnet or with a U, 83 quadrupole couplings lay typically 10% from the measured ones, but small ones can be far off, and in four salts with nearly degenerate d orbitals Fe's Mössbauer splittings were mostly 1.6 to 3 times too large."}, "notes": ["The gradients are for atoms at rest. Vzz is the tensor's principal value of largest size. A coupling is the size of eQVzz/h, for the isotope's tabulated quadrupole moment Q (Stone, IAEA, INDC(NDS)-0833, 2021).", "Spin–orbit coupling is left out, which can move the gradients at and beside Sb. In our tests it moved some heavy elements' by next to nothing, and Bi's in Bi₂Se₃ by over half.", "The gradients are those of the magnetic state, whose order, uneven filling of the orbitals or slight distortion can give a site a gradient or an asymmetry that the structure's symmetry forbids. Where it makes a site's atoms differ, the largest is given. An NQR line leaves out the hyperfine field of that order, which would split it.", "The remaining notes are on the crystal's structure and ground state.", "r²SCAN can give a metal moments that are too large, or that the real one lacks, and can choose the wrong order."], "caution": "Some of these results are doubtful; see the notes after them.", "values": {"sites": {"Zr": {"Vzz_1e21_V_per_m2": -5.64, "asymmetry": 0.0, "isotope": "91Zr", "quadrupole_coupling_size_MHz": 24.0, "highest_NQR_line_MHz": 7.2}, "Mn": {"Vzz_1e21_V_per_m2": -2.89, "asymmetry": 0.0, "isotope": "55Mn", "quadrupole_coupling_size_MHz": 23.0, "highest_NQR_line_MHz": 6.91}, "Sb": {"Vzz_1e21_V_per_m2": 1.84, "asymmetry": 0.0, "Vzz_axis": "along c", "isotope": "121Sb", "quadrupole_coupling_size_MHz": 24.1, "highest_NQR_line_MHz": 7.24}}}, "structure": {"cell": {"a": 4.062, "c": 6.592}, "sites": [["Zr", "1a", 0, 0, 0], ["Mn", "1b", 0, 0, 0.5], ["Sb", "2d", "1/3", "2/3", 0.269]], "relaxed_in": "r²SCAN", "starting_structure": "a calculated one from the Alexandria database"}, "ground_state": {"method": "r²SCAN", "program": "dft", "energy_above_hull_meV_per_atom": 0, "magnetic_order": "ferromagnetic"}, "notes_on_the_results": {"notes": ["By Löwdin's projections, Sb's p orbital along the axis of Vzz holds 1.30 electrons, and the two across it 1.29 each on average. These counts move charge from anions to cations, so they compare only between sites with like neighbours, and to about 0.03 electron. In our tests an imbalance of under 0.2 electron followed the gradient poorly.", "At Zr and Mn, a coarser mesh of k-points may change the gradient by up to a quarter, or by 0.04 × 10²¹ V/m² where it is small."]}, "run_times": {"this_property": ["r²SCAN single point with electric field gradients, 2 runs (4 atoms, spin-polarised): 41 s (5,200 k-points) and 80 s (12,150 k-points) on 16 vCPUs (AMD EPYC).", "r²SCAN single point (4 atoms, 3,072 k-points, spin-polarised): 28 s on 16 vCPUs (AMD EPYC).", "Together these used 40 vCPU-minutes."]}}